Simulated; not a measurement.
{"formula": "K2CoBr5", "space_group": "I4mm", "property": "Bader charges", "method": {"name": "r²SCAN+U+rVV10 (U = 2.3 eV on Co), with Bader's analysis of the density", "program": "our DFT code", "known_error": "In our tests on over 100 crystals, our DFT code's and VASP's mean charges of an element differed by 0.01 e in the median, and by about 0.3 e at most, in perchlorates, where our DFT code's match a calculation with all the electrons."}, "notes": ["Sites are numbered by element in the order of the structure's list, and are given only where an element's atoms differ by 0.05 e or more.", "A Bader charge is not an oxidation state: in a salt it's usually smaller, and in an alloy it also counts how the atoms share the space.", "Our own script averages the atoms' charges, and gives any maximum of the density on a bond between two like atoms of a non-metal or metalloid to those atoms.", "The remaining notes are on the crystal's structure and ground state.", "In our tests on five chlorides and bromides, the gap in r²SCAN with a U was up to 1.5 eV too narrow.", "r²SCAN+U+rVV10 can choose the wrong magnetic order, or give one to a crystal that really has none."], "values": {"mean_charges_e": {"K": 0.87, "Co": 1.06, "Br": -0.56}, "charges_of_unlike_sites_e": {"Br1": -0.51, "Br2": -0.57}, "mean_basin_volumes_Å3": {"K": 22.5, "Co": 12.2, "Br": 37.0}}, "structure": {"cell": {"a": 7.595, "c": 8.783}, "sites": [["K", "4b", 0, 0.5, 0], ["Co", "2a", 0, 0, 0.2094], ["Br", "2a", 0, 0, 0.9308], ["Br", "8c", 0.2242, 0.2242, 0.2534]], "relaxed_in": "r²SCAN+U+rVV10 (U = 2.3 eV on Co)", "starting_structure": "a guess, made by putting other elements into a known structure and scaling its cell"}, "ground_state": {"method": "r²SCAN+U+rVV10", "program": "our DFT code", "energy_above_hull_meV_per_atom": 96, "magnetic_order": "ferromagnetic"}, "notes_on_the_results": {"notes": ["The basins leave out 4% of the cell, where the density is under 0.001 electrons per bohr³."]}, "run_times": {"this_property": ["Our DFT code, r²SCAN+U+rVV10 single point with Bader charges (8 atoms, 256 k-points, spin-polarised): 58 s on 16 vCPUs (Intel Xeon)."]}}